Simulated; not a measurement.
{"formula": "KCaRuCl6", "space_group": "P-31c", "property": "magnetic ground state among collinear orders", "method": {"name": "r²SCAN+rVV10", "program": "dft", "known_error": "On insulators without a U in our tests, it told rightly whether a magnet has a net moment or is an antiferromagnet in 124 of 135, missed measured ordered moments by 0.4 μB on average, and gave an order to 9 of 22 that really have none. Its competing phases and elements may have used any of our builds. Put on one zero, their energies agreed within 0.13 meV per atom in nine of ten, but about one magnetic run in fifty ended in another state."}, "notes": ["The moments are spins alone, and a site's is that within a sphere whose radius is about 0.4 of its atom's shortest bond. That holds only a third to three quarters of a 4d or 5d ion's spin.", "Without a U, the gap in r²SCAN+rVV10 of a compound with moments on an open d shell can be several times too narrow.", "The nearest spins form triangles, whose three spins can't all be opposed. So a non-collinear order, which this search leaves out, may be lower."], "caution": "Some of these results are doubtful; see the notes after them.", "values": {"magnetic_order": "antiferromagnetic", "kind_of_order_is_decided_in_this_method": false, "net_moment_μB_per_formula_unit": 0.0, "site_moments_μB": {"Ru": [0.74, -0.74]}, "list_of_orders": [{"order": "the ground state's order (spins opposed in 2/3 of the Ru–Ru pairs at 6.68 Å and 2/3 at 7.55 Å)", "energy_meV_per_magnetic_atom": -0.4}, {"order": "spins opposed in 2/3 of the Ru–Ru pairs at 6.68 Å and half at 7.55 Å", "energy_meV_per_magnetic_atom": -0.4}, {"order": "spins opposed in 2/3 of the Ru–Ru pairs at 6.68 Å and 1/3 at 7.55 Å", "energy_meV_per_magnetic_atom": -0.4}, {"order": "spins opposed in none of the Ru–Ru pairs at 6.68 Å and all at 7.55 Å", "energy_meV_per_magnetic_atom": -0.1}, {"order": "parallel spins", "energy_meV_per_magnetic_atom": 0}]}, "structure": {"cell": {"a": 6.677, "c": 12.98}, "sites": [["K", "2b", 0, 0, 0], ["Ca", "2c", "1/3", "2/3", 0.25], ["Ru", "2d", "2/3", "1/3", 0.25], ["Cl", "12i", 0.0393, 0.3813, 0.6434]], "relaxed_in": "r²SCAN+rVV10", "starting_structure": "a calculated one from the Alexandria database"}, "ground_state": {"method": "r²SCAN+rVV10", "program": "dft", "energy_above_hull_meV_per_atom": 50}, "notes_on_the_results": {"notes": ["By their coarse meshes of k-points, the list's energies can be several meV off.", "The lowest orders that were compared lie within 1 meV per magnetic atom of each other, so in this method the crystal would order only below about 10 K, if at all, unless other pairs of spins couple more strongly.", "The magnetic order is undecided, since the lowest states are too close to rank with confidence. One of them has a net moment of 1.0 μB per formula unit, and the values are for another. Spins are opposed in 2/3 of the Ru–Ru pairs at 6.68 Å and in 2/3 at 7.55 Å. The spins form alternating (110) layers, 3.3 Å apart. With its spins parallel, the net moment is 1.00 μB per formula unit, which counts the spin outside the spheres too.", "This is the lowest state found from seven collinear starts. The list's distances and energies, per Ru, are from rougher runs with fewer k-points, on the structure relaxed from parallel spins. With the full k-points, and relaxed only where that promised a gain, this state lies 0.4 meV per Ru below parallel spins. Relaxing this order promised next to no gain, so its structure is the one to which the parallel start relaxed. The gap depends on the order: in r²SCAN+rVV10 and on the same k-points, another state, with a net moment of 1.0 μB per formula unit, has a gap that is 0.14 eV narrower. The list leaves out further states, from 0.0 up.", "The ground state leaves out spin–orbit coupling, which is strong on Ru, and can change or remove the moments, and with them the order and any gap."]}}